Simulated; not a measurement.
{"formula": "ZnAl2O4", "space_group": "Fd-3m", "property": "the elastic constants, and the bulk, shear and Young's moduli", "method": {"name": "small strains, starting from the crystal as relaxed in PBE+D3", "program": "our DFT code", "run_in": "PBE+D3", "as_run": ["Our DFT code strained the relaxed crystal, in PBE+D3."], "in_general": "The cell is strained slightly along each independent direction, its atoms are relaxed, and the elastic constants are read from the stresses, in the ground state's own method and magnetic order. The moduli are Hill's means for a dense polycrystal at 0 K. They say how a perfect crystal gives at first, and nothing of when it yields or breaks. Our DFT code, VASP or ABINIT gives the forces and stresses, and our own scripts fit the constants to them. Outside our DFT code they also relax the atoms, and they correct VASP's stress for its cutoff."}, "notes": ["Our DFT code strained the relaxed crystal, in PBE+D3."], "structure": {"origin_choice": 2, "cell": {"a": 8.118}, "sites": [["Zn", "8a", 0.125, 0.125, 0.125], ["Al", "16d", 0.5, 0.5, 0.5], ["O", "32e", 0.2641, 0.2641, 0.2641]], "relaxed_in": "PBE+D3", "starting_structure": "a measured one from the Crystallography Open Database"}, "values": {"bulk_modulus_in_GPa": 197, "shear_modulus_in_GPa": 102, "Young's_modulus_in_GPa": 261}, "notes_on_the_results": {"notes": ["Elastic constants in GPa (atoms relaxed under strains of about 1%): C₁₁ = 282, C₁₂ = 154, C₄₄ = 139.", "A polycrystal, by Hill's mean: bulk modulus 197 GPa, shear modulus 102 GPa, Young's modulus 261 GPa, Poisson's ratio 0.28."]}, "run_times": {"this_calculation": ["Our DFT code, PBE+D3 relaxation in a fixed cell for the elastic constants, 3 runs (14 atoms, 5×5×5 k-mesh): from 2 s (1 step) to 15 s (6 steps) on 4 vCPUs (Intel Xeon), summing to 29 s."]}}